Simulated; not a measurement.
{"formula": "Mg3Pd4Ga", "space_group": "I4/mmm", "property": "surface energy and work function", "of": {"face": "(1 1 4)", "termination": "Mg3Pd4Ga, with Mg3Pd4Ga at 2.24 Å beneath it as cut"}, "method": {"name": "r²SCAN on a slab", "program": "dft", "known_error": "In our r²SCAN tests, work functions were 0.2 eV too low on average and up to 0.7 (37 faces of 16 crystals), and five elements' mean surface energies within 21% of measurement; compounds' are untested."}, "notes": ["The surface stress is rough: in our test on one face of a metal, it went from 0.8 to 1.9 N/m with the mesh and the thickness.", "The cut breaks 21.9 Mg–Pd (2.67 to 2.75 Å), 11.0 Pd–Pd (3.05 to 3.15 Å), 7.3 Pd–Ga (2.67 Å), 3.7 Mg–Ga (3.05 Å) and 3.7 Mg–Mg (3.05 Å) bonds per nm², for the two new faces together.", "The slab is bare and stoichiometric. A learned potential (PET-OMat) chose its cut and starting positions, from which r²SCAN relaxed it. A reconstruction may have been missed, and no other thickness was tried."], "values": {"surface_energy_J_per_m2": 1.15, "work_function_eV": 4.27, "tensile_surface_stress_averaged_over_directions_N_per_m": 1.9, "outer_atoms_move_out_from_slab_middle_A": {"Pd": -0.17, "Mg": {"least": 0.09, "greatest": 0.19}, "Ga": -0.05}}, "structure": {"cell": {"a": 4.32, "c": 13.125}, "sites": [["Mg", "2a", 0, 0, 0], ["Mg", "4e", 0, 0, 0.2501], ["Pd", "8g", 0, 0.5, 0.1198], ["Ga", "2b", 0, 0, 0.5]], "relaxed_in": "r²SCAN", "starting_structure": "a calculated one from the Alexandria database", "slab": {"atoms": 40, "thickness_A": 11.2, "surface_cell": {"a": 6.11, "b": 9.47, "gamma": 71.2}}}, "ground_state": {"method": "r²SCAN", "program": "dft", "energy_above_hull_meV_per_atom": 1, "magnetic_order": "none"}, "run_times": {"this_property": ["The learned potential PET-OMat, first guess at the structure, which DFT may not use (8 atoms): 8 s on 4 vCPUs (AMD EPYC).", "The learned potential PET-OMat, screening and relaxations of candidate slabs, 3 runs (at most 112 atoms): from 34 s (1 face) to 3.6 min (14 faces) on 16 vCPUs (AMD EPYC), summing to 4.8 min.", "r²SCAN relaxation in a fixed cell, 7 runs (cell with vacuum): from 12 s (16 atoms, 81 k-points, 4 steps) to 3.1 min (48 atoms, 25 k-points, 4 steps) on 16 vCPUs, summing to 6.8 min.", "r²SCAN single point, 9 runs: from 20 s (32 atoms, 81 k-points, cell with vacuum) to 4.2 min (48 atoms, 56 k-points, cell with vacuum) on 16 vCPUs, summing to 8.5 min.", "r²SCAN single point, 4 runs: from 63 s (16 atoms, 169 k-points, cell with vacuum) to 3.0 min (8 atoms, 1,664 k-points) on 4 vCPUs (Intel Xeon), summing to 7.1 min.", "Together these used 5.8 vCPU-hours.", "These runs were for 7 cuts of its faces together."]}}